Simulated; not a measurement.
{"formula": "C13H11NOS", "space_group": "P2_1", "property": "Bader charges", "method": {"name": "r²SCAN+rVV10, with Bader's analysis of the density", "program": "our DFT code", "known_error": "In our tests on over 100 crystals, our DFT code's and VASP's mean charges of an element differed by 0.01 e in the median, and by about 0.3 e at most, in perchlorates, where our DFT code's match a calculation with all the electrons."}, "notes": ["Sites are numbered by element in the order of the structure's list, and are given only where an element's atoms differ by 0.05 e or more.", "A Bader charge is not an oxidation state: in a salt it's usually smaller, and in an alloy it also counts how the atoms share the space.", "Our own script averages the atoms' charges, and gives any maximum of the density on a bond between two like atoms of a non-metal or metalloid to those atoms.", "The remaining notes are on the crystal's structure and ground state.", "In a crystal of molecules, the gap in r²SCAN+rVV10 was typically 35 to 45% narrower than by G₀W₀ in our tests."], "structure": {"cell": {"a": 5.668, "b": 8.423, "c": 10.851, "beta": 96.18}, "sites": [["C", "2a", 0.0076, 0, 0.163], ["C", "2a", 0.0555, 0.7734, 0.7031], ["C", "2a", 0.0941, 0.8687, 0.0861], ["C", "2a", 0.1305, 0.2689, 0.2224], ["C", "2a", 0.1484, 0.7095, 0.153], ["C", "2a", 0.1776, 0.5072, 0.7644], ["C", "2a", 0.1576, 0.1307, 0.1563], ["C", "2a", 0.2082, 0.6452, 0.6966], ["C", "2a", 0.3123, 0.9428, 0.0372], ["C", "2a", 0.3275, 0.1655, 0.602], ["C", "2a", 0.3322, 0.718, 0.2628], ["C", "2a", 0.4263, 0.2845, 0.5389], ["C", "2a", 0.4655, 0.1274, 0.7153], ["H", "2a", 0.0339, 0.345, 0.9949], ["H", "2a", -0.0197, 0.6634, 0.1798], ["H", "2a", 0.0799, 0.8786, 0.6484], ["H", "2a", 0.1595, 0.1111, 0.5688], ["H", "2a", 0.2105, 0.625, 0.0869], ["H", "2a", 0.2508, 0.3681, 0.2173], ["H", "2a", 0.295, 0.4067, 0.7586], ["H", "2a", 0.3512, 0.6515, 0.638], ["H", "2a", 0.3587, 0.3389, 0.4522], ["H", "2a", 0.4188, 0.0376, 0.7801], ["H", "2a", 0.457, 0.1746, 0.0578], ["O", "2a", 0.4486, 0.8785, 0.9718], ["N", "2a", 0.33, 0.0951, 0.078], ["S", "2a", 0.3135, 0.85, 0.3836]], "relaxed_in": "r²SCAN+rVV10", "starting_structure": "a measured one from the Crystallography Open Database"}, "values": {"mean_charges_e": {"C": 0.09, "H": 0.11, "O": -1.26, "N": -1.36, "S": 0.26}, "charges_of_unlike_sites_e": {"C1": -0.04, "C2": -0.04, "C3": 0.01, "C4": -0.02, "C5": 0.05, "C6": -0.02, "C7": 0.35, "C8": -0.03, "C9": 1.51, "C10": -0.02, "C11": -0.25, "C12": -0.29, "C13": -0.04, "H1": 0.08, "H2": 0.04, "H3": 0.04, "H4": 0.06, "H5": 0.05, "H6": 0.07, "H7": 0.07, "H8": 0.06, "H9": 0.11, "H10": 0.08, "H11": 0.53}, "mean_basin_volumes_Å3": {"C": 10.1, "H": 6.1, "O": 18.5, "N": 13.7, "S": 24.7}}, "ground_state": {"method": "r²SCAN+rVV10", "program": "our DFT code", "energy_above_hull_meV_per_atom": 172, "magnetic_order": "none"}, "run_times": {"this_property": ["Our DFT code, r²SCAN+rVV10 single point with Bader charges (54 atoms, 90 k-points): 68 s on 16 vCPUs (Intel Xeon)."]}}